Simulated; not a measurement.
{"formula": "Pd2CuGa6", "space_group": "P-3m1", "property": "orbital make-up of the electronic states", "method": {"name": "r²SCAN, with Löwdin's projections of the states", "program": "our DFT code", "known_error": "In our tests on 61 crystals, our DFT code and VASP agreed within 0.05 eV on a centre and 1 point on a share nine times in ten, but another choice of orbitals often changes a share by 10 to 60% of itself, and typically moves a centre by 0.1 eV, or by 0.3 for an early metal's d and 0.7 for a metal's p."}, "notes": ["Our DFT code projects the states on free atoms' orbitals, made orthogonal by Löwdin's method, and our own script averages over energy, so counts and shares are approximate.", "A shell's centre is the mean energy of the middle 80% of its filled states, over all its element's atoms, and its marks are the means around their 10% and 90% points. Its count includes its share of the bonds, so a formally empty shell has one too.", "Energies are from the Fermi level, and states are counted down to −12 eV, or −17 for Ga 4s and Ga 4p. A shell may have gaps between its marks, so its centre is a mean and needn't be a level. Weight in a distant band can pull a mark far out, and the centre too.", "Densities of states are of both spins, and are converged to about 5%, except beside narrow peaks and in dips. Those at the Fermi level are averaged over about 0.1 eV, so beside a steep edge they take in its tail.", "The rest of the states lies in shells that aren't named, such as most elements' outer s, or in no orbital, as between the atoms. Most metals' empty p shells aren't projected on, so their neighbours' counts and shares take in part of that weight."], "structure": {"cell": {"a": 4.116, "c": 10.301}, "sites": [["Pd", "2d", "1/3", "2/3", 0.326], ["Cu", "1a", 0, 0, 0], ["Ga", "2c", 0, 0, 0.2418], ["Ga", "2d", "1/3", "2/3", 0.076], ["Ga", "2d", "1/3", "2/3", 0.5763]], "relaxed_in": "r²SCAN", "starting_structure": "a calculated one from the Alexandria database"}, "values": {"filled_shells": {"Pd 4d": {"electrons_per_atom": 9.2, "centre_eV": -3.96, "lower_mark_eV": -5.7, "upper_mark_eV": -2.5}, "Cu 3d": {"electrons_per_atom": 9.6, "centre_eV": -3.96, "lower_mark_eV": -4.9, "upper_mark_eV": -3.1}, "Ga 4s": {"electrons_per_atom": 1.1, "centre_eV": -6.51, "lower_mark_eV": -9.5, "upper_mark_eV": -1.6}, "Ga 4p": {"electrons_per_atom": 2.0, "centre_eV": -3.65, "lower_mark_eV": -8.2, "upper_mark_eV": -0.6}}, "states_at_the_fermi_level_per_eV_per_atom": 0.3, "mean_states_per_eV_per_atom_in_ranges_from_the_fermi_level": {"−1.5 to 0 eV": 0.36, "−0.3 to 0 eV": 0.32, "0 to 0.3 eV": 0.28, "0 to 1.5 eV": 0.3}, "shares_at_the_fermi_level_percent": {"Ga 4p": 66, "Ga 4s": 14, "Pd 4d": 12, "Cu 3d": 3, "the rest": 6}, "states_at_the_fermi_level_per_eV_per_atom_of_its_element": {"Pd 4d": 0.16, "Cu 3d": 0.073, "Ga 4s": 0.065, "Ga 4p": 0.3}}, "ground_state": {"method": "r²SCAN", "program": "our DFT code", "energy_above_hull_meV_per_atom": 10, "magnetic_order": "none"}, "notes_on_the_results": {"notes": ["Within 1.5 eV of the Fermi level the density of states, per eV and atom and averaged over about 0.1 eV, is highest (0.41) at the lower end of that range. Within 1.5 eV of the Fermi level it is lowest (0.26) at +1.40 eV."]}, "run_times": {"this_property": ["Our DFT code, r²SCAN single point with density of states (9 atoms, 400 k-points, 2,268-point k-mesh for the density of states): 18 s on 16 vCPUs (AMD EPYC)."]}}